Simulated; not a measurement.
{"formula": "KV5Se8", "space_group": "Cm", "property": "infrared spectrum", "method": {"name": "PBEsol+U (U = 2.4 eV on V), from the harmonic vibrations at Γ and the Born charges", "program": "dft", "known_error": "In our tests of r²SCAN on 200 measured infrared and Raman lines of 41 crystals, half of the frequencies were within 1.6% and nine in ten within 7%, soft ones worst, but no intensity was compared with a measurement; none of those tests was on a magnet or was in PBEsol+U."}, "notes": ["By symmetry, the optical modes are 39A, seen in both Raman and infrared spectra.", "Only a few kinds of bond are examined in naming a mode's motion, so it may also stretch others.", "The lines are at their harmonic, transverse frequencies. Stability away from Γ wasn't calculated. Intensities are areas, averaged over directions and for a mole of the formula as it's written. A relative one has the largest as 100. Only the main shares of the kinetic energy are given.", "The remaining notes are on the crystal's structure and ground state.", "r²SCAN can choose the wrong magnetic order, or give one to a crystal that really has none."], "caution": "The crystal's structure or ground state is in some doubt; see the notes after the results.", "structure": {"cell": {"a": 18.821, "b": 3.675, "c": 8.963, "beta": 105.25}, "sites": [["K", "2a", 0, 0, 0], ["V", "2a", 0.1523, 0, 0.4875], ["V", "2a", 0.2192, 0, 0.8636], ["V", "2a", 0.5132, 0, 0.5004], ["V", "2a", 0.7951, 0, 0.1615], ["V", "2a", 0.8468, 0, 0.5268], ["Se", "2a", 0.0799, 0, 0.6773], ["Se", "2a", 0.2631, 0, 0.3493], ["Se", "2a", 0.3443, 0, 0.0199], ["Se", "2a", 0.4224, 0, 0.6832], ["Se", "2a", 0.5884, 0, 0.3127], ["Se", "2a", 0.6689, 0, 0.999], ["Se", "2a", 0.7409, 0, 0.6658], ["Se", "2a", 0.9305, 0, 0.3495]], "relaxed_in": "r²SCAN", "starting_structure": "a calculated one from the Materials Project"}, "values": {"infrared_active_lines": 39, "strongest_line_cm-1": null}, "ground_state": {"method": "r²SCAN", "program": "dft", "energy_above_hull_meV_per_atom": 0, "magnetic_order": "ferromagnetic", "kind_of_order_is_decided_in_this_method": false}, "notes_on_the_results": {"notes": ["In r²SCAN the gap is under 0.3 eV, so the crystal was relaxed again in PBEsol+U, with a U of 2.4 eV on V. These results are for that crystal, and the structure that is given is the one from which it began. The new cell is 1.8% smaller, with the space group P1, and its gap on the k-mesh is 0.13 eV. Any axes, sites and symmetries in these results are that group's. In PBEsol+U the least direct gap is only 0.19 eV, under our limit of 0.3 eV, below which the response to a field may not be converged. So the spectrum's numbers are only as calculated, and none but the number of lines counts as a value.", "The Born charges, as means over directions and each element's atoms, are 1.59 for K, 1.27 for V and −0.99 for Se. A line's dipole needn't follow from the mean Born charges, since their principal values run from 1.09 to 2.02 for K, from −1.62 to 5.80 for V and from −2.73 to 1.35 for Se.", "The remaining notes are on the crystal's structure and ground state.", "The crystal's relaxation began in space group C2/m with 14 atoms in the primitive cell, and didn't keep that symmetry.", "The magnetic order is undecided, since an order that lay near or below parallel spins in rougher runs has no final run on this structure.", "Calculated moments can open a gap as narrow as this crystal's in one that is really a metal, as r²SCAN's do in TaSe₂, though a real gap may also be wider."]}, "run_times": {"this_property": ["r²SCAN+U single point, 16 runs (14 atoms, spin-polarised): from 32 s (20 k-points, light settings) to 99 s (36 k-points) on 4 vCPUs (Intel Xeon), summing to 13 min.", "r²SCAN+U single point, 9 runs (14 atoms, spin-polarised): from 16 s (36 k-points) to 59 s (160 k-points) on 16 vCPUs (Intel Xeon), summing to 3.8 min.", "r²SCAN+U search for the lowest filling of the orbitals, 3 runs (14 atoms, spin-polarised, light settings): from 58 s (12 k-points) to 3.8 min (10 k-points) on 4 vCPUs (Intel Xeon), summing to 5.7 min.", "r²SCAN+U relaxation, 4 runs (14 atoms, spin-polarised): from 36 s (72 k-points, 2 steps) to 2.1 min (80 k-points, 11 steps) on 16 vCPUs, summing to 5.3 min.", "PBEsol+U single point, 24 runs (14 atoms, spin-polarised): from 19 s (20 k-points, light settings) to 81 s (36 k-points) on 4 vCPUs (Intel Xeon), summing to 17 min.", "PBEsol+U single point (14 atoms, 160 k-points, spin-polarised): 33 s on 16 vCPUs (AMD EPYC).", "PBEsol+U search for the lowest filling of the orbitals, 3 runs (14 atoms, spin-polarised, light settings): from 43 s (12 k-points) to 4.9 min (10 k-points) on 4 vCPUs (Intel Xeon), summing to 9.4 min.", "PBEsol+U relaxation, 4 runs (14 atoms, spin-polarised): from 28 s (72 k-points, 2 steps) to 86 s (80 k-points, 9 steps) on 16 vCPUs (Intel Xeon), summing to 4.0 min.", "PBEsol+U single point with band energies, 3 runs (14 atoms, 144 k-points, spin-polarised): from 36 s (bands at 61 k-points) to 1.9 min (bands at 250 k-points) on 16 vCPUs, summing to 3.2 min.", "PBEsol+U DFPT Γ-point phonons, permittivity and Born charges with their ground state (14 atoms, 144 k-points, 450-point k-mesh for the density and further k-points of its own for the field's response, spin-polarised): 44 min on 32 vCPUs (Intel Xeon).", "Together these used 31 vCPU-hours."]}}